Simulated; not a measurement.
{"step": "SiF4* → SiF3* + F*", "face": "Mo(321)", "about": "Part of a network of reactions for the thermal atomic layer deposition of Mo on itself. The slab was cut from the crystal at rev-vdW-DF2's lattice (a = 3.149 Å), and is 8.2 Å thick, with its lowest 45% of atoms held. It has narrow (110) terraces, between close-packed steps. In rev-vdW-DF2's tests of this slab with Cl, CO and an adatom, a finer k-mesh than the energies' moved an energy of adsorption by up to 0.02 eV (0.9%), a wider cell (where the site was the same) by 0.010 eV (0.5%), and more held layers by 0.007 eV (0.4%), where the percentages are of those energies' mean size.", "method": "Plane-wave PAW DFT in our DFT code. rev-vdW-DF2 made the structures and vibrations, from starts that learned potentials proposed, and r²SCAN+rVV10, optB88-vdW and RPBE are single points on those structures. optB88-vdW is close kin to rev-vdW-DF2, so their agreement shows little, and RPBE has no dispersion, so it binds large fragments too weakly. A star marks what is adsorbed. Each fragment is alone in its cell on a clean face, where a film that grows is crowded and rough. Energies are electronic, with no zero-point energy unless they say so. The slab is Mo66, with its lowest 30 atoms held, in a cell of 1.11 nm² by 27.5 Å, with a dipole correction. Its k-mesh is 2×2 shifted for structures and 3×3 for energies, which are extrapolated from a Gaussian smearing of 0.2 eV. Each energy had a search for lower electronic states. rev-vdW-DF2's also tested for a magnet, and the other methods have spin only where it found one. Wavenumbers are with the slab held still, so by the reduced mass the stretch of a bond to one of its atoms is too low, by up to about half where that atom is much the lighter. Reactants and products are each at their lowest found, and apart, from runs that aren't among those timed here. For a metal complex that any cycle doses, a whole silane, H2, O2, O3 and N2O, that is only among the forms in which it lands from the gas. Free molecules and solids were relaxed in rev-vdW-DF2 too, in cells and meshes of their own, and each method has one cutoff for them and the slab. Atoms count as bonded within 1.22 times the sum of their covalent radii plus 0.1 Å, and hollows of different stacking aren't told apart.", "search": "The learned potential PET-MAD began 18 scans and 40 guesses with the bonds half made, and refined the lowest, which it also tried at 24 other places. Another learned potential climbed from 32 copies of the lowest tops. DFT tried 2 of the lowest paths, and a lower one may exist. Moves between sites and conformers are taken to be faster than the step. One calculator jumped between all these structures, which is the likely cause of any warning on its trajectory's energy.", "known_errors": ["Against 15 barriers of small molecules on Ru, Rh, Ir and NiAl, derived from measurements (three are those of functionals that match molecular beams, one of them RPBE), the mean absolute error was 0.41 eV (46% of the mean size) in rev-vdW-DF2, 0.50 (55%) in r²SCAN+rVV10, 0.35 (39%) in optB88-vdW and 0.16 (18%) in RPBE. On average rev-vdW-DF2 put the 7 from the gas 0.56 eV (77%) too low, the 5 splittings on the surface 0.29 eV (31%) too low and the 3 recombinations 0.28 eV (22%) too high. In rev-vdW-DF2, 29 differences between them of over 0.2 eV (0.87 on average) were 58% off, and 86% had the right sign. So rev-vdW-DF2 missed our pass mark (0.2 eV and 25%, with differences under 50% off and 85% right in sign). RPBE met it. Trends between faces are barely tested. No measured case had a halogen, a precursor or a large ligand, or was on Mo or a silicide.", "A random 162 steps were searched again on PET-MAD alone, about three times as hard and from another seed. In rev-vdW-DF2 its top was over 0.1 eV lower (about 14% of a typical barrier) in 24, and that much higher in 11. Only 10 of the lower ones were converged saddles that lead to the products, and those were at most 0.5 eV lower.", "As a test of the program alone, VASP made r²SCAN+rVV10 single points on the same structures for 1099 steps of smaller fragments without spin. Its barriers differed from our DFT code's by a mean 0.004 eV (0.6% of their mean size), and by at most 0.03."], "outcome": "The top is a saddle that was converged on DFT's forces, with a negative curvature along its mode. DFT relaxations from its two sides gave the structures before and after it. Those could stop at 0.05 eV/Å, so either may be a shelf and no true minimum. The saddle's mode hardly changes the reacting F–Si distance, so it's mainly another motion, such as a turn, a slide or an approach to the slab.", "top_above_the_reactants_eV": {"rev-vdW-DF2": 0.13, "r²SCAN+rVV10": 0.09, "optB88-vdW": 0.15, "RPBE": 0.26, "range": "0.17 eV, 108% of their mean size (0.06 eV without RPBE)"}, "top_above_the_free_molecule_eV": {"rev-vdW-DF2": -0.15, "r²SCAN+rVV10": -0.34, "optB88-vdW": -0.2, "RPBE": 0.4, "range": "0.74 eV, 272% of their mean size (0.19 eV without RPBE)", "signs": "differ, but only by RPBE's"}, "reaction_energy_eV": {"rev-vdW-DF2": -1.81, "r²SCAN+rVV10": -1.98, "optB88-vdW": -1.73, "RPBE": -1.39, "range": "0.59 eV, 34% of their mean size (0.25 eV without RPBE)", "signs": "agree"}, "rates": {"about": "By transition-state theory, at kT/h over the highest in free energy of the top and the two sides, with no tunnelling, diffusion or count of equivalent paths. Where two fragments meet, a constant is per site, and is to be multiplied by both coverages. The adsorbate's atoms vibrate harmonically on a rigid slab, with imaginary modes and those under 50 cm⁻¹ raised to that, which understates the entropy of what is loosely bound.", "°C": [200, 300, 400], "forward": {"rev-vdW-DF2_zero_point_change_to_the_top_eV": -0.03, "rev-vdW-DF2_prefactor_over_the_top_at_300_°C_per_s": "7.4e+11", "log10_rate_constant_per_s": {"rev-vdW-DF2": [10.8, 11.0, 11.1], "r²SCAN+rVV10": [11.2, 11.4, 11.5], "optB88-vdW": [10.5, 10.8, 11.0], "RPBE": [9.3, 9.8, 10.1], "range": [1.9, 1.6, 1.4], "range_without_RPBE": [0.7, 0.6, 0.5]}}, "backward": {"rev-vdW-DF2_zero_point_change_to_the_top_eV": 0.03, "rev-vdW-DF2_prefactor_over_the_top_at_300_°C_per_s": "1.7e+13", "log10_rate_constant_per_s": {"rev-vdW-DF2": [-7.8, -4.1, -1.5], "r²SCAN+rVV10": [-9.1, -5.2, -2.5], "optB88-vdW": [-7.1, -3.5, -1.1], "RPBE": [-4.7, -1.6, 0.6], "range": [4.4, 3.6, 3.1], "range_without_RPBE": [2.0, 1.7, 1.4]}}, "from_the_gas": {"about": "Of an ideal gas that is trapped at every collision, and then either leaves or takes this step, on 15 sites a nm².", "collisions_per_site_and_s_at_10_Pa": [7900.0, 7200.0, 6600.0], "log10_chance_per_collision": {"rev-vdW-DF2": [-1.6, -1.7, -1.7], "r²SCAN+rVV10": [-0.1, -0.3, -0.4], "optB88-vdW": [-1.1, -1.2, -1.3], "RPBE": [-7.4, -6.5, -5.8], "range": [7.3, 6.2, 5.4], "range_without_RPBE": [1.5, 1.4, 1.3]}}}, "in_rev-vdW-DF2": {"apart": {"SiF4*": "no bond to the slab", "F*": "F to 2 Mo", "SiF3*": "F to 1 Mo (×2); Si to 5 Mo"}, "along_the_path": {"before": {"eV_against_the_top_on_the_structures_mesh": -0.08, "parting_F1–Si2_Å": 1.58, "bonded": "no bond to the slab"}, "top": {"eV_against_the_top_on_the_structures_mesh": 0.0, "parting_F1–Si2_Å": 1.62, "bonded": "F to 1 Mo (×2); Si to 1 Mo"}, "after": {"eV_against_the_top_on_the_structures_mesh": -1.4, "parting_F1–Si2_Å": 3.1, "bonded": "F to 2 Mo; Si to 3 Mo; F to 1 Mo"}}, "at_the_top": {"bonds_to_the_slab_Å": {"F1–Mo(s)": [2.48], "Si2–Mo(s)": [3.16], "F5–Mo(s)": [2.47]}, "own_bonds_Å": {"F1–Si2": 1.62, "Si2–F3": 1.59, "Si2–F4": 1.59, "Si2–F5": 1.62}, "bader_charge_e": -0.31, "bader_charges_e": {"F1": -0.89, "Si2": 3.17, "F3": -0.83, "F4": -0.88, "F5": -0.88}, "work_function_eV": {"clean": 4.45, "with_it": 4.64}, "d_band_centre_of_the_bonded_atoms_when_clean_eV": -0.15, "largest_move_of_a_slab_atom_Å": 0.07, "wavenumbers_cm-1": "84i 24 45 64 90 107 182 200 258 365 374 639 835 879 921", "structure_Å": "F1 0.00 0.00 2.47; Si2 0.39 -1.56 2.73; F3 0.35 -1.58 4.32; F4 -0.70 -2.65 2.34; F5 1.95 -1.92 2.49; Mo(s) 0.26 0.03 0.00; Mo(s) 2.28 -1.86 0.04"}}, "notes": ["SiF4* is taken as it lands from the gas, with no full bond from its Si to the slab. A form with one may be much lower, and may be the one in which it lands on another face.", "In RPBE the reactant lies above the free molecule at this structure, so that method's rates here mean little."], "run_times": ["a search for a fragment's poses with the learned potential PET-MAD (71 atoms): 513 s on 16 vCPUs (AMD EPYC).", "a search for a step's saddles with the learned potential PET-MAD (71 atoms): 1,159 s on 16 vCPUs (AMD EPYC).", "rev-vdW-DF2 search for a saddle and its ends in our DFT code, with the learned potential PET-MAD choosing the steps, 2 runs (71 atoms): 858 to 1,971 s each on 16 vCPUs (AMD EPYC, Intel Xeon).", "rev-vdW-DF2 relaxation of a slab in our DFT code (66 atoms): 29 s on 16 vCPUs (AMD EPYC).", "rev-vdW-DF2 single point on a slab in our DFT code, with a search for lower electronic states, 3 runs (66 to 71 atoms): 27 to 614 s each on 16 vCPUs (AMD EPYC, Intel Xeon).", "r²SCAN+rVV10 single point on a slab in our DFT code, with a search for lower electronic states, 2 runs (66 to 71 atoms): 185 to 239 s each on 16 vCPUs (AMD EPYC).", "optB88-vdW single point on a slab in our DFT code, with a search for lower electronic states, 2 runs (66 to 71 atoms): 40 to 73 s each on 16 vCPUs (AMD EPYC, Intel Xeon).", "RPBE single point on a slab in our DFT code, with a search for lower electronic states, 2 runs (66 to 71 atoms): 35 to 76 s each on 16 vCPUs (AMD EPYC, Intel Xeon).", "searches for saddles and their ends with a learned potential, and not DFT (71 atoms): 36 s on one shared H100.", "rev-vdW-DF2 force constants of an adsorbate by finite differences in our DFT code (71 atoms): 472 s on 16 vCPUs (AMD EPYC)."]}